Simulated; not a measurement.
{"formula": "K3B6O10Cl", "space_group": "R3m", "property": "band gap under pressure", "method": {"name": "r²SCAN, from cells of slightly less and more volume with the shape and atoms relaxed, at 0 K", "program": "dft", "known_error": "In our tests of r²SCAN on nine mostly stiff crystals without moments, the gap's dE/d ln V was on average 1.0 eV from the measured one and its dE/dP 7 meV per GPa, though a soft crystal's error per GPa can be many times that."}, "notes": ["The remaining notes are on the crystal's structure and ground state.", "The gap in r²SCAN is typically 20 to 30% too narrow, by our tests."], "structure": {"cell": {"a": 10.073, "c": 8.86}, "sites": [["K", "9b", 0.1538, 0.8462, 0], ["B", "9b", 0.1506, 0.8494, 0.5538], ["B", "9b", 0.246, 0.754, 0.3354], ["O", "3a", 0, 0, 0.6601], ["O", "9b", 0.2228, 0.7772, 0.4925], ["O", "18c", 0.0994, 0.4319, 0.257], ["Cl", "3a", 0, 0, 0.2098]], "relaxed_in": "r²SCAN", "starting_structure": "a measured one from the Crystallography Open Database"}, "values": {"gap_slope_with_pressure_meV_per_GPa": 57.7, "gap_slope_with_log_volume_eV": -3.1, "least_direct_gap_slope_with_log_volume_eV": -3.1, "hydrostatic_bulk_modulus_GPa": 53.7}, "ground_state": {"method": "r²SCAN", "program": "dft", "energy_above_hull_meV_per_atom": 0, "band_gap_eV": 6.11, "magnetic_order": "none"}, "notes_on_the_results": {"notes": ["With 2% less and more volume (steps of 0.02 in ln V), and the shape and atoms relaxed, the pressure changes by +1.11 and −1.04 GPa, which is a bulk modulus of 53.7 GPa. Each 1% of volume changes a by 0.17% and c by 0.66%.", "The r²SCAN gap changes by +62 meV when squeezed and by −62 meV when stretched, so dE/d ln V is −3.10 eV and dE/dP is 57.7 meV per GPa.", "The gap stays direct, so the least direct gap has nearly the same slope."]}, "run_times": {"this_property": ["r²SCAN relaxation in a fixed cell, 5 runs (20 atoms, 160 k-points): from 13 s (4 steps) to 21 s (6 steps) on 16 vCPUs (AMD EPYC), summing to 83 s.", "r²SCAN single point with band energies, 3 runs (20 atoms, 54 k-points, bands at 31 k-points): 21 to 22 s each on 4 vCPUs (AMD EPYC), summing to 64 s.", "Together these used 26 vCPU-minutes."]}}